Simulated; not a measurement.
{"formula": "BaCaMg2Ge2", "space_group": "P-3m1", "property": "Bader charges", "method": {"name": "r²SCAN, with Bader's analysis of the density", "program": "our DFT code", "known_error": "In our tests on over 100 crystals, our DFT code's and VASP's mean charges of an element differed by 0.01 e in the median, and by about 0.3 e at most, in perchlorates, where our DFT code's match a calculation with all the electrons."}, "notes": ["A Bader charge is not an oxidation state: in a salt it's usually smaller, and in an alloy it also counts how the atoms share the space.", "Our own script averages the atoms' charges, and gives any maximum of the density on a bond between two like atoms of a non-metal or metalloid to those atoms.", "Electrons between the atoms, as in an electride, count as an atom's unless the density has a maximum there."], "structure": {"cell": {"a": 4.724, "c": 8.215}, "sites": [["Ba", "1a", 0, 0, 0], ["Ca", "1b", 0, 0, 0.5], ["Mg", "2d", "1/3", "2/3", 0.3223], ["Ge", "2d", "1/3", "2/3", 0.7146]], "relaxed_in": "r²SCAN", "starting_structure": "a calculated one from the Alexandria database"}, "values": {"mean_charges_e": {"Ba": 1.24, "Ca": 1.28, "Mg": 1.42, "Ge": -2.67}, "mean_basin_volumes_Å3": {"Ba": 30.9, "Ca": 14.7, "Mg": 8.8, "Ge": 47.8}}, "ground_state": {"method": "r²SCAN", "program": "our DFT code", "energy_above_hull_meV_per_atom": 66, "magnetic_order": "none"}, "run_times": {"this_property": ["Our DFT code, r²SCAN single point with Bader charges (6 atoms, 648 k-points): 13 s on 4 vCPUs (AMD EPYC)."]}}